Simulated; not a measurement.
{"material": "amorphous Ge₀.₈Sc₀.₂O₁.₉ on GaN", "family": "amorphous insulators on GaN and silicon carbide", "design": {"channel": "GaN", "host": "Ge", "guest": "Sc", "share": 0.2, "nitrogen": 0}, "what": "one periodic stack of amorphous Ge₀.₈Sc₀.₂O₁.₉ and GaN(0001), with two interfaces", "formula": "Ga120Sc8Ge32H18N120O85", "method": "Quenched from the melt with the learned potential PET-MAD, and partly relaxed in r²SCAN with the channel's inner planes held. The barriers use this stack's line-up, HSE06 edges for the channel, and dielectric-dependent PBE0 edges for the vibrating glass. The channel is two mirrored halves, whose backs are capped with hydrogen and face each other across a gap.", "check_against_measurements": {"summary": "Barriers for holes were compared with 18 photoemission values from three groups, mostly of simple oxides on GaN. A change of insulator within one group's values was 0.63 eV off, against 1.03 eV for predicting no change, but among the metal oxides alone it was hardly better than predicting no change. Barriers for electrons failed the same check (1.6 eV off, no better than no change), and oxynitrides, the interface's own dipole and the other properties are unchecked.", "properties": {"barrier for holes": {"bar": "missed, with an error in a change of 0.63 eV, where 0.5 was allowed and predicting no change gives 1.03", "least_change_taken_as_resolved": "0.65 eV"}}, "failed": {"barrier for electrons": "an error in a change of 1.63 eV, against a bar of 0.50 and 1.60 for predicting no change"}}, "known_limit": "Against 12 measured cases on GaN and SiC, ten of this method's conduction edges were within about 0.8 eV, as often high as low. MgO's was about 3 eV too low, and that of an oxide of Al and Ti 1.5 eV too high. So a change in the barrier for electrons between insulators was no better than predicting none.", "caveats": ["By our own rule, a cell is partly crystallised if its cations' strongest Bragg peak is over half a perfect crystal's. Glassy ones have 0.15 to 0.4 of it, and some lie between.", "The hybrid's gaps of these glasses can miss those of real films by about 2 eV either way. Silica's is 9.9 eV against a measured 8.9 (Afanas'ev and Stesmans, 2000), and MgO's barriers on GaN are 2.3 eV for holes and 0.1 for electrons, against a measured 1.2 and 2.8 (Supardan and colleagues, 2019)."], "quench_ps": 13.8, "partly_crystallised": false, "strongest_bragg_peak_of_the_cations": 0.245, "barriers_ev": {"electrons": 1.101, "holes": 2.023}, "r2scan_gap_at_one_k_point_ev": 2.085, "largest_force_left_ev_angstrom": 0.063, "structure_from_learned_potential": {"lattice_angstrom": [[9.567, 5.524, 0.0], [-9.567, 5.524, 0.0], [0.0, 0.0, 47.001]], "sites_fractional": [["Ga", 0.0011, 0.5028, 0.5972], ["Ga", 0.1652, 0.8346, 0.5961], ["Ga", 0.9949, 0.0023, 0.597], ["Ga", 0.1651, 0.3331, 0.5942], ["Ga", 0.3291, 0.6638, 0.5965], ["Ga", 0.3347, 0.1679, 0.5956], ["Ga", 0.5, 0.4998, 0.5976], ["Ga", 0.6654, 0.8365, 0.5981], ["Ga", 0.4987, 0.0011, 0.5952], ["Ga", 0.6619, 0.3338, 0.5979], ["Ga", 0.8339, 0.6672, 0.5975], ["Ga", 0.8304, 0.1682, 0.5956], ["N", 0.1654, 0.6679, 0.5828], ["N", 0.3313, 0.9989, 0.5824], ["N", 0.1655, 0.1653, 0.5831], ["N", 0.3346, 0.4995, 0.5828], ["N", 0.4968, 0.8316, 0.5837], ["N", 0.4992, 0.3355, 0.5827], ["N", 0.6677, 0.6695, 0.5845], ["N", 0.8294, 0.0003, 0.5826], ["N", 0.6654, 0.171, 0.5827], ["N", 0.8318, 0.4987, 0.5844], ["N", 0.9969, 0.8355, 0.5835], ["N", 0.9971, 0.336, 0.5825], ["Ga", 0.1665, 0.6666, 0.5416], ["Ga", 0.3328, 0.9994, 0.5413], ["Ga", 0.1664, 0.1659, 0.5415], ["Ga", 0.3344, 0.5001, 0.5416], ["Ga", 0.4998, 0.8328, 0.5419], ["Ga", 0.5003, 0.3339, 0.5416], ["Ga", 0.667, 0.6672, 0.5425], ["Ga", 0.8326, 0.9994, 0.5416], ["Ga", 0.6668, 0.1678, 0.5415], ["Ga", 0.8331, 0.4995, 0.5423], ["Ga", 0.9992, 0.8336, 0.5419], ["Ga", 0.9991, 0.3338, 0.5413], ["N", 0.0, 0.5, 0.5281], ["N", 0.1667, 0.8333, 0.5281], ["N", 0.0, 0.0, 0.5281], ["N", 0.1667, 0.3333, 0.5281], ["N", 0.3333, 0.6667, 0.5281], ["N", 0.3333, 0.1667, 0.5281], ["N", 0.5, 0.5, 0.5281], ["N", 0.6667, 0.8333, 0.5281], ["N", 0.5, 0.0, 0.5281], ["N", 0.6667, 0.3333, 0.5281], ["N", 0.8333, 0.6667, 0.5281], ["N", 0.8333, 0.1667, 0.5281], ["Ga", 0.0, 0.5, 0.4864], ["Ga", 0.1667, 0.8333, 0.4864], ["Ga", 0.0, 0.0, 0.4864], ["Ga", 0.1667, 0.3333, 0.4864], ["Ga", 0.3333, 0.6667, 0.4864], ["Ga", 0.3333, 0.1667, 0.4864], ["Ga", 0.5, 0.5, 0.4864], ["Ga", 0.6667, 0.8333, 0.4864], ["Ga", 0.5, 0.0, 0.4864], ["Ga", 0.6667, 0.3333, 0.4864], ["Ga", 0.8333, 0.6667, 0.4864], ["Ga", 0.8333, 0.1667, 0.4864], ["N", 0.1667, 0.6667, 0.4728], ["N", 0.3333, 1.0, 0.4728], ["N", 0.1667, 0.1667, 0.4728], ["N", 0.3333, 0.5, 0.4728], ["N", 0.5, 0.8333, 0.4728], ["N", 0.5, 0.3333, 0.4728], ["N", 0.6667, 0.6667, 0.4728], ["N", 0.8333, 1.0, 0.4728], ["N", 0.6667, 0.1667, 0.4728], ["N", 0.8333, 0.5, 0.4728], ["N", 0.0, 0.8333, 0.4728], ["N", 1.0, 0.3333, 0.4728], ["Ga", 0.1667, 0.6667, 0.4312], ["Ga", 0.3333, 1.0, 0.4312], ["Ga", 0.1667, 0.1667, 0.4312], ["Ga", 0.3333, 0.5, 0.4312], ["Ga", 0.5, 0.8333, 0.4312], ["Ga", 0.5, 0.3333, 0.4312], ["Ga", 0.6667, 0.6667, 0.4312], ["Ga", 0.8333, 1.0, 0.4312], ["Ga", 0.6667, 0.1667, 0.4312], ["Ga", 0.8333, 0.5, 0.4312], ["Ga", 0.0, 0.8333, 0.4312], ["Ga", 1.0, 0.3333, 0.4312], ["N", 0.0, 0.5, 0.4176], ["N", 0.1667, 0.8333, 0.4176], ["N", 0.0, 0.0, 0.4176], ["N", 0.1667, 0.3333, 0.4176], ["N", 0.3333, 0.6667, 0.4176], ["N", 0.3333, 0.1667, 0.4176], ["N", 0.5, 0.5, 0.4176], ["N", 0.6667, 0.8333, 0.4176], ["N", 0.5, 0.0, 0.4176], ["N", 0.6667, 0.3333, 0.4176], ["N", 0.8333, 0.6667, 0.4176], ["N", 0.8333, 0.1667, 0.4176], ["Ga", 0.0, 0.5, 0.3759], ["Ga", 0.1667, 0.8333, 0.3759], ["Ga", 0.0, 0.0, 0.3759], ["Ga", 0.1667, 0.3333, 0.3759], ["Ga", 0.3333, 0.6667, 0.3759], ["Ga", 0.3333, 0.1667, 0.3759], ["Ga", 0.5, 0.5, 0.3759], ["Ga", 0.6667, 0.8333, 0.3759], ["Ga", 0.5, 0.0, 0.3759], ["Ga", 0.6667, 0.3333, 0.3759], ["Ga", 0.8333, 0.6667, 0.3759], ["Ga", 0.8333, 0.1667, 0.3759], ["N", 0.1667, 0.6667, 0.3623], ["N", 0.3333, 1.0, 0.3623], ["N", 0.1667, 0.1667, 0.3623], ["N", 0.3333, 0.5, 0.3623], ["N", 0.5, 0.8333, 0.3623], ["N", 0.5, 0.3333, 0.3623], ["N", 0.6667, 0.6667, 0.3623], ["N", 0.8333, 1.0, 0.3623], ["N", 0.6667, 0.1667, 0.3623], ["N", 0.8333, 0.5, 0.3623], ["N", 0.0, 0.8333, 0.3623], ["N", 1.0, 0.3333, 0.3623], ["H", 0.3333, 1.0, 0.3406], ["H", 0.1667, 0.1667, 0.3406], ["H", 0.3333, 0.5, 0.3406], ["H", 0.5, 0.8333, 0.3406], ["H", 0.6667, 0.6667, 0.3406], ["H", 0.6667, 0.1667, 0.3406], ["H", 0.8333, 0.5, 0.3406], ["H", 0.0, 0.8333, 0.3406], ["H", 1.0, 0.3333, 0.3406], ["Ga", 0.0012, 0.4966, 0.0006], ["Ga", 0.1698, 0.8341, 0.9981], ["Ga", 0.9937, 0.9902, 0.9963], ["Ga", 0.161, 0.3289, 0.0016], ["Ga", 0.3364, 0.6647, 0.9983], ["Ga", 0.3339, 0.1637, 0.0014], ["Ga", 0.5011, 0.496, 0.0029], ["Ga", 0.6675, 0.8272, 0.9987], ["Ga", 0.5036, 0.9971, 0.0008], ["Ga", 0.6671, 0.332, 0.9993], ["Ga", 0.8341, 0.6608, 0.0007], ["Ga", 0.8361, 0.1625, 0.9998], ["N", 0.1692, 0.6658, 0.0119], ["N", 0.335, 0.9975, 0.0144], ["N", 0.1619, 0.1596, 0.0118], ["N", 0.3319, 0.4965, 0.0143], ["N", 0.502, 0.8289, 0.013], ["N", 0.5014, 0.3287, 0.0146], ["N", 0.6677, 0.6616, 0.0145], ["N", 0.8325, 0.9943, 0.0133], ["N", 0.6705, 0.1672, 0.0128], ["N", 0.8341, 0.4953, 0.0138], ["N", 0.0022, 0.8297, 0.013], ["N", 0.9983, 0.3312, 0.0149], ["Ga", 0.1675, 0.6671, 0.0543], ["Ga", 0.3332, 0.9991, 0.0552], ["Ga", 0.1649, 0.1647, 0.0545], ["Ga", 0.3328, 0.5002, 0.0554], ["Ga", 0.5006, 0.8326, 0.0546], ["Ga", 0.5005, 0.3325, 0.0557], ["Ga", 0.6672, 0.6668, 0.0555], ["Ga", 0.8337, 0.9987, 0.0544], ["Ga", 0.6678, 0.1673, 0.0547], ["Ga", 0.8332, 0.4996, 0.0552], ["Ga", 0.001, 0.8334, 0.0544], ["Ga", 0.9992, 0.333, 0.0557], ["N", 0.0, 0.5, 0.0689], ["N", 0.1667, 0.8333, 0.0689], ["N", 0.0, 0.0, 0.0689], ["N", 0.1667, 0.3333, 0.0689], ["N", 0.3333, 0.6667, 0.0689], ["N", 0.3333, 0.1667, 0.0689], ["N", 0.5, 0.5, 0.0689], ["N", 0.6667, 0.8333, 0.0689], ["N", 0.5, 0.0, 0.0689], ["N", 0.6667, 0.3333, 0.0689], ["N", 0.8333, 0.6667, 0.0689], ["N", 0.8333, 0.1667, 0.0689], ["Ga", 0.0, 0.5, 0.1105], ["Ga", 0.1667, 0.8333, 0.1105], ["Ga", 0.0, 0.0, 0.1105], ["Ga", 0.1667, 0.3333, 0.1105], ["Ga", 0.3333, 0.6667, 0.1105], ["Ga", 0.3333, 0.1667, 0.1105], ["Ga", 0.5, 0.5, 0.1105], ["Ga", 0.6667, 0.8333, 0.1105], ["Ga", 0.5, 0.0, 0.1105], ["Ga", 0.6667, 0.3333, 0.1105], ["Ga", 0.8333, 0.6667, 0.1105], ["Ga", 0.8333, 0.1667, 0.1105], ["N", 0.1667, 0.6667, 0.1241], ["N", 0.3333, 1.0, 0.1241], ["N", 0.1667, 0.1667, 0.1241], ["N", 0.3333, 0.5, 0.1241], ["N", 0.5, 0.8333, 0.1241], ["N", 0.5, 0.3333, 0.1241], ["N", 0.6667, 0.6667, 0.1241], ["N", 0.8333, 1.0, 0.1241], ["N", 0.6667, 0.1667, 0.1241], ["N", 0.8333, 0.5, 0.1241], ["N", 0.0, 0.8333, 0.1241], ["N", 1.0, 0.3333, 0.1241], ["Ga", 0.1667, 0.6667, 0.1658], ["Ga", 0.3333, 1.0, 0.1658], ["Ga", 0.1667, 0.1667, 0.1658], ["Ga", 0.3333, 0.5, 0.1658], ["Ga", 0.5, 0.8333, 0.1658], ["Ga", 0.5, 0.3333, 0.1658], ["Ga", 0.6667, 0.6667, 0.1658], ["Ga", 0.8333, 1.0, 0.1658], ["Ga", 0.6667, 0.1667, 0.1658], ["Ga", 0.8333, 0.5, 0.1658], ["Ga", 0.0, 0.8333, 0.1658], ["Ga", 1.0, 0.3333, 0.1658], ["N", 0.0, 0.5, 0.1794], ["N", 0.1667, 0.8333, 0.1794], ["N", 0.0, 0.0, 0.1794], ["N", 0.1667, 0.3333, 0.1794], ["N", 0.3333, 0.6667, 0.1794], ["N", 0.3333, 0.1667, 0.1794], ["N", 0.5, 0.5, 0.1794], ["N", 0.6667, 0.8333, 0.1794], ["N", 0.5, 0.0, 0.1794], ["N", 0.6667, 0.3333, 0.1794], ["N", 0.8333, 0.6667, 0.1794], ["N", 0.8333, 0.1667, 0.1794], ["Ga", 0.0, 0.5, 0.221], ["Ga", 0.1667, 0.8333, 0.221], ["Ga", 0.0, 0.0, 0.221], ["Ga", 0.1667, 0.3333, 0.221], ["Ga", 0.3333, 0.6667, 0.221], ["Ga", 0.3333, 0.1667, 0.221], ["Ga", 0.5, 0.5, 0.221], ["Ga", 0.6667, 0.8333, 0.221], ["Ga", 0.5, 0.0, 0.221], ["Ga", 0.6667, 0.3333, 0.221], ["Ga", 0.8333, 0.6667, 0.221], ["Ga", 0.8333, 0.1667, 0.221], ["N", 0.1667, 0.6667, 0.2346], ["N", 0.3333, 1.0, 0.2346], ["N", 0.1667, 0.1667, 0.2346], ["N", 0.3333, 0.5, 0.2346], ["N", 0.5, 0.8333, 0.2346], ["N", 0.5, 0.3333, 0.2346], ["N", 0.6667, 0.6667, 0.2346], ["N", 0.8333, 1.0, 0.2346], ["N", 0.6667, 0.1667, 0.2346], ["N", 0.8333, 0.5, 0.2346], ["N", 0.0, 0.8333, 0.2346], ["N", 1.0, 0.3333, 0.2346], ["H", 0.3333, 1.0, 0.2564], ["H", 0.1667, 0.1667, 0.2564], ["H", 0.3333, 0.5, 0.2564], ["H", 0.5, 0.8333, 0.2564], ["H", 0.6667, 0.6667, 0.2564], ["H", 0.6667, 0.1667, 0.2564], ["H", 0.8333, 0.5, 0.2564], ["H", 0.0, 0.8333, 0.2564], ["H", 1.0, 0.3333, 0.2564], ["O", 0.2844, 0.5101, 0.681], ["O", 0.4709, 0.1585, 0.7311], ["O", 0.479, 0.7918, 0.7884], ["O", 0.8903, 0.8803, 0.7144], ["O", 0.415, 0.0893, 0.9152], ["Ge", 0.7763, 0.4824, 0.7207], ["O", 0.609, 0.4494, 0.7374], ["O", 0.6566, 0.8497, 0.6377], ["O", 0.1503, 0.2815, 0.786], ["O", 0.0417, 0.2861, 0.9089], ["O", 0.8854, 0.5789, 0.9105], ["Ge", 0.0863, 0.3899, 0.7961], ["O", 0.0509, 0.6666, 0.6896], ["O", 0.174, 0.0905, 0.8212], ["Ge", 0.6639, 0.1465, 0.8432], ["O", 0.923, 0.3273, 0.7791], ["Sc", 0.4744, 0.6712, 0.6649], ["Ge", 0.9481, 0.4578, 0.8437], ["Ge", 0.9604, 0.3039, 0.9401], ["O", 0.481, 0.0525, 0.8557], ["Ge", 0.4967, 0.1648, 0.6564], ["O", 0.3523, 0.0424, 0.6792], ["O", 0.2211, 0.2757, 0.8658], ["O", 0.9649, 0.0074, 0.8661], ["O", 0.6033, 0.4499, 0.9048], ["O", 0.1303, 0.3269, 0.6325], ["O", 0.3161, 0.316, 0.7266], ["O", 0.5174, 0.5147, 0.6368], ["Ge", 0.2463, 0.6692, 0.8699], ["Sc", 0.4626, 0.9834, 0.707], ["O", 0.2132, 0.0132, 0.8763], ["O", 0.6461, 0.6515, 0.6784], ["Sc", 0.167, 0.3342, 0.7071], ["Ge", 0.7787, 0.699, 0.8273], ["O", 0.6062, 0.0825, 0.8088], ["O", 0.8333, 0.6484, 0.9611], ["Ge", 0.8323, 0.4653, 0.9398], ["O", 0.0973, 0.7387, 0.7738], ["O", 0.7657, 0.4904, 0.6838], ["Ge", 0.6597, 0.0164, 0.6583], ["O", 0.764, 0.6006, 0.8575], ["O", 0.7828, 0.7611, 0.9096], ["O", 0.7126, 0.8098, 0.8354], ["Ge", 0.0597, 0.7406, 0.81], ["Sc", 0.489, 0.3295, 0.9347], ["O", 0.4639, 0.4588, 0.9642], ["O", 0.5979, 0.0168, 0.743], ["O", 0.3319, 0.3897, 0.9196], ["O", 0.5042, 0.0044, 0.9621], ["O", 0.8872, 0.6466, 0.7341], ["Ge", 0.2061, 0.3706, 0.8936], ["Ge", 0.2357, 0.8648, 0.754], ["Ge", 0.3892, 0.6125, 0.7746], ["Ge", 0.5775, 0.4648, 0.7788], ["O", 0.5524, 0.3058, 0.7875], ["Ge", 0.5768, 0.8598, 0.7556], ["O", 0.4781, 0.685, 0.7417], ["O", 0.8302, 0.3217, 0.9216], ["O", 0.6269, 0.334, 0.6375], ["Ge", 0.4548, 0.2972, 0.7189], ["O", 0.033, 0.0112, 0.7657], ["O", 0.8429, 0.6466, 0.6374], ["Ge", 0.0029, 0.7826, 0.7111], ["O", 0.0974, 0.4348, 0.7309], ["O", 0.0466, 0.38, 0.8322], ["Ge", 0.0104, 0.6863, 0.6544], ["O", 0.2092, 0.8346, 0.8293], ["O", 0.4326, 0.4855, 0.7832], ["O", 0.5246, 0.0314, 0.6337], ["Ge", 0.3279, 0.4834, 0.9505], ["Ge", 0.1547, 0.4765, 0.6541], ["Ge", 0.8211, 0.7958, 0.9465], ["O", 0.7373, 0.0563, 0.8594], ["O", 0.06, 0.5803, 0.8684], ["Ge", 0.0643, 0.1069, 0.7969], ["O", 0.3442, 0.1529, 0.6343], ["Sc", 0.5481, 0.1402, 0.7711], ["O", 0.1554, 0.3607, 0.9623], ["O", 0.1505, 0.9148, 0.7278], ["O", 0.3515, 0.6446, 0.9591], ["Ge", 0.9333, 0.3168, 0.7421], ["O", 0.7143, 0.608, 0.795], ["O", 0.977, 0.4719, 0.9606], ["O", 0.9882, 0.019, 0.6363], ["O", 0.6678, 0.3676, 0.9592], ["O", 0.9718, 0.9457, 0.9581], ["O", 0.9464, 0.5592, 0.8151], ["O", 0.2978, 0.8174, 0.8924], ["O", 0.9057, 0.0765, 0.8118], ["Sc", 0.1767, 0.0324, 0.6615], ["O", 0.8234, 0.1543, 0.6347], ["Ge", 0.9771, 0.169, 0.6574], ["O", 0.6756, 0.7946, 0.961], ["Ge", 0.3589, 0.0067, 0.9497], ["O", 0.1133, 0.161, 0.6792], ["O", 0.0336, 0.537, 0.6378], ["Ge", 0.8995, 0.99, 0.7424], ["O", 0.2028, 0.8609, 0.9592], ["O", 0.1442, 0.8329, 0.635], ["O", 0.0157, 0.3328, 0.6758], ["O", 0.7895, 0.3374, 0.7319], ["O", 0.9967, 0.8421, 0.6745], ["Ge", 0.1427, 0.0965, 0.8577], ["Ge", 0.3537, 0.9902, 0.8837], ["O", 0.9366, 0.1599, 0.731], ["Sc", 0.8139, 0.8481, 0.6709], ["O", 0.4951, 0.3263, 0.6815], ["Ge", 0.8302, 0.9857, 0.8435], ["O", 0.7457, 0.893, 0.7616], ["O", 0.8807, 0.1627, 0.9625], ["O", 0.2753, 0.5487, 0.8889], ["O", 0.9518, 0.8123, 0.8172], ["O", 0.3106, 0.6272, 0.6352], ["O", 0.3304, 0.823, 0.7309], ["O", 0.8171, 0.0319, 0.6772], ["O", 0.362, 0.7228, 0.8418], ["O", 0.2192, 0.5575, 0.7853], ["Ge", 0.7539, 0.6018, 0.8951], ["O", 0.3583, 0.161, 0.9622], ["Ge", 0.6298, 0.4885, 0.6618], ["Sc", 0.4015, 0.888, 0.8187], ["O", 0.5288, 0.8683, 0.6806], ["O", 0.6242, 0.1408, 0.6785], ["O", 0.3585, 0.9771, 0.7797], ["O", 0.7709, 0.3264, 0.849]]}, "structure_after_r2scan": {"lattice_angstrom": [[9.567, 5.524, 0.0], [-9.567, 5.524, 0.0], [0.0, 0.0, 47.001]], "sites_fractional": [["Ga", 0.0016, 0.5035, 0.5974], ["Ga", 0.1659, 0.8357, 0.5964], ["Ga", 0.9956, 0.003, 0.5971], ["Ga", 0.1657, 0.3338, 0.5945], ["Ga", 0.3298, 0.6647, 0.5967], ["Ga", 0.3352, 0.1687, 0.5958], ["Ga", 0.5004, 0.5006, 0.5977], ["Ga", 0.666, 0.8372, 0.5983], ["Ga", 0.4994, 0.002, 0.5955], ["Ga", 0.6629, 0.3349, 0.598], ["Ga", 0.834, 0.6675, 0.5976], ["Ga", 0.8309, 0.169, 0.5958], ["N", 0.1658, 0.6688, 0.583], ["N", 0.3321, 0.9997, 0.5827], ["N", 0.166, 0.1662, 0.5832], ["N", 0.3348, 0.5002, 0.583], ["N", 0.4976, 0.8326, 0.5839], ["N", 0.5, 0.3363, 0.5828], ["N", 0.6683, 0.6703, 0.5845], ["N", 0.8301, 0.0014, 0.5828], ["N", 0.6659, 0.1717, 0.5828], ["N", 0.8327, 0.4996, 0.5844], ["N", 0.9974, 0.836, 0.5837], ["N", 0.9978, 0.3369, 0.5828], ["Ga", 0.1667, 0.6669, 0.5417], ["Ga", 0.333, 0.9996, 0.5414], ["Ga", 0.1665, 0.1661, 0.5416], ["Ga", 0.3343, 0.5002, 0.5416], ["Ga", 0.4999, 0.833, 0.542], ["Ga", 0.5003, 0.3341, 0.5416], ["Ga", 0.6672, 0.6675, 0.5425], ["Ga", 0.8327, 0.9996, 0.5417], ["Ga", 0.6669, 0.1681, 0.5416], ["Ga", 0.8331, 0.4995, 0.5422], ["Ga", 0.9993, 0.8337, 0.542], ["Ga", 0.9992, 0.3341, 0.5414], ["N", 0.0, 0.5, 0.5281], ["N", 0.1667, 0.8333, 0.5281], ["N", 0.0, 0.0, 0.5281], ["N", 0.1667, 0.3333, 0.5281], ["N", 0.3333, 0.6667, 0.5281], ["N", 0.3333, 0.1667, 0.5281], ["N", 0.5, 0.5, 0.5281], ["N", 0.6667, 0.8333, 0.5281], ["N", 0.5, 0.0, 0.5281], ["N", 0.6667, 0.3333, 0.5281], ["N", 0.8333, 0.6667, 0.5281], ["N", 0.8333, 0.1667, 0.5281], ["Ga", 0.0, 0.5, 0.4864], ["Ga", 0.1667, 0.8333, 0.4864], ["Ga", 0.0, 0.0, 0.4864], ["Ga", 0.1667, 0.3333, 0.4864], ["Ga", 0.3333, 0.6667, 0.4864], ["Ga", 0.3333, 0.1667, 0.4864], ["Ga", 0.5, 0.5, 0.4864], ["Ga", 0.6667, 0.8333, 0.4864], ["Ga", 0.5, 0.0, 0.4864], ["Ga", 0.6667, 0.3333, 0.4864], ["Ga", 0.8333, 0.6667, 0.4864], ["Ga", 0.8333, 0.1667, 0.4864], ["N", 0.1667, 0.6667, 0.4728], ["N", 0.3333, 1.0, 0.4728], ["N", 0.1667, 0.1667, 0.4728], ["N", 0.3333, 0.5, 0.4728], ["N", 0.5, 0.8333, 0.4728], ["N", 0.5, 0.3333, 0.4728], ["N", 0.6667, 0.6667, 0.4728], ["N", 0.8333, 1.0, 0.4728], ["N", 0.6667, 0.1667, 0.4728], ["N", 0.8333, 0.5, 0.4728], ["N", 0.0, 0.8333, 0.4728], ["N", 1.0, 0.3333, 0.4728], ["Ga", 0.1667, 0.6667, 0.4312], ["Ga", 0.3333, 1.0, 0.4312], ["Ga", 0.1667, 0.1667, 0.4312], ["Ga", 0.3333, 0.5, 0.4312], ["Ga", 0.5, 0.8333, 0.4312], ["Ga", 0.5, 0.3333, 0.4312], ["Ga", 0.6667, 0.6667, 0.4312], ["Ga", 0.8333, 1.0, 0.4312], ["Ga", 0.6667, 0.1667, 0.4312], ["Ga", 0.8333, 0.5, 0.4312], ["Ga", 0.0, 0.8333, 0.4312], ["Ga", 1.0, 0.3333, 0.4312], ["N", 0.0, 0.5, 0.4176], ["N", 0.1667, 0.8333, 0.4176], ["N", 0.0, 0.0, 0.4176], ["N", 0.1667, 0.3333, 0.4176], ["N", 0.3333, 0.6667, 0.4176], ["N", 0.3333, 0.1667, 0.4176], ["N", 0.5, 0.5, 0.4176], ["N", 0.6667, 0.8333, 0.4176], ["N", 0.5, 0.0, 0.4176], ["N", 0.6667, 0.3333, 0.4176], ["N", 0.8333, 0.6667, 0.4176], ["N", 0.8333, 0.1667, 0.4176], ["Ga", 0.0, 0.5, 0.3759], ["Ga", 0.1667, 0.8333, 0.3759], ["Ga", 0.0, 0.0, 0.3759], ["Ga", 0.1667, 0.3333, 0.3759], ["Ga", 0.3333, 0.6667, 0.3759], ["Ga", 0.3333, 0.1667, 0.3759], ["Ga", 0.5, 0.5, 0.3759], ["Ga", 0.6667, 0.8333, 0.3759], ["Ga", 0.5, 0.0, 0.3759], ["Ga", 0.6667, 0.3333, 0.3759], ["Ga", 0.8333, 0.6667, 0.3759], ["Ga", 0.8333, 0.1667, 0.3759], ["N", 0.1667, 0.6667, 0.3623], ["N", 0.3333, 1.0, 0.3623], ["N", 0.1667, 0.1667, 0.3623], ["N", 0.3333, 0.5, 0.3623], ["N", 0.5, 0.8333, 0.3623], ["N", 0.5, 0.3333, 0.3623], ["N", 0.6667, 0.6667, 0.3623], ["N", 0.8333, 1.0, 0.3623], ["N", 0.6667, 0.1667, 0.3623], ["N", 0.8333, 0.5, 0.3623], ["N", 0.0, 0.8333, 0.3623], ["N", 1.0, 0.3333, 0.3623], ["H", 0.3333, 1.0, 0.3406], ["H", 0.1667, 0.1667, 0.3406], ["H", 0.3333, 0.5, 0.3406], ["H", 0.5, 0.8333, 0.3406], ["H", 0.6667, 0.6667, 0.3406], ["H", 0.6667, 0.1667, 0.3406], ["H", 0.8333, 0.5, 0.3406], ["H", 0.0, 0.8333, 0.3406], ["H", 1.0, 0.3333, 0.3406], ["Ga", 0.001, 0.4979, 0.0008], ["Ga", 0.1702, 0.8359, 0.9983], ["Ga", 0.9947, 0.9925, 0.9969], ["Ga", 0.1614, 0.3311, 0.0017], ["Ga", 0.3367, 0.6663, 0.9988], ["Ga", 0.3346, 0.1657, 0.0016], ["Ga", 0.501, 0.4977, 0.003], ["Ga", 0.6682, 0.8291, 0.9989], ["Ga", 0.5041, 0.9991, 0.0011], ["Ga", 0.6673, 0.3341, 0.9994], ["Ga", 0.8347, 0.663, 0.0009], ["Ga", 0.8366, 0.1641, 0.0001], ["N", 0.1691, 0.667, 0.012], ["N", 0.3354, 0.9993, 0.0145], ["N", 0.1629, 0.1621, 0.0119], ["N", 0.3322, 0.498, 0.0145], ["N", 0.5025, 0.8306, 0.0132], ["N", 0.5019, 0.3308, 0.0146], ["N", 0.668, 0.663, 0.0145], ["N", 0.8332, 0.9963, 0.0135], ["N", 0.6711, 0.1693, 0.0129], ["N", 0.8344, 0.4972, 0.0139], ["N", 0.0027, 0.8315, 0.0132], ["N", 0.9987, 0.3329, 0.015], ["Ga", 0.1674, 0.6674, 0.0544], ["Ga", 0.3332, 0.9992, 0.0554], ["Ga", 0.1651, 0.165, 0.0545], ["Ga", 0.3329, 0.5002, 0.0556], ["Ga", 0.5007, 0.8326, 0.0548], ["Ga", 0.5007, 0.3328, 0.0557], ["Ga", 0.6674, 0.667, 0.0555], ["Ga", 0.8335, 0.9992, 0.0546], ["Ga", 0.6677, 0.1675, 0.0548], ["Ga", 0.8333, 0.4997, 0.0553], ["Ga", 0.001, 0.8337, 0.0546], ["Ga", 0.9994, 0.3332, 0.0558], ["N", 0.0, 0.5, 0.0689], ["N", 0.1667, 0.8333, 0.0689], ["N", 0.0, 0.0, 0.0689], ["N", 0.1667, 0.3333, 0.0689], ["N", 0.3333, 0.6667, 0.0689], ["N", 0.3333, 0.1667, 0.0689], ["N", 0.5, 0.5, 0.0689], ["N", 0.6667, 0.8333, 0.0689], ["N", 0.5, 0.0, 0.0689], ["N", 0.6667, 0.3333, 0.0689], ["N", 0.8333, 0.6667, 0.0689], ["N", 0.8333, 0.1667, 0.0689], ["Ga", 0.0, 0.5, 0.1105], ["Ga", 0.1667, 0.8333, 0.1105], ["Ga", 0.0, 0.0, 0.1105], ["Ga", 0.1667, 0.3333, 0.1105], ["Ga", 0.3333, 0.6667, 0.1105], ["Ga", 0.3333, 0.1667, 0.1105], ["Ga", 0.5, 0.5, 0.1105], ["Ga", 0.6667, 0.8333, 0.1105], ["Ga", 0.5, 0.0, 0.1105], ["Ga", 0.6667, 0.3333, 0.1105], ["Ga", 0.8333, 0.6667, 0.1105], ["Ga", 0.8333, 0.1667, 0.1105], ["N", 0.1667, 0.6667, 0.1241], ["N", 0.3333, 1.0, 0.1241], ["N", 0.1667, 0.1667, 0.1241], ["N", 0.3333, 0.5, 0.1241], ["N", 0.5, 0.8333, 0.1241], ["N", 0.5, 0.3333, 0.1241], ["N", 0.6667, 0.6667, 0.1241], ["N", 0.8333, 1.0, 0.1241], ["N", 0.6667, 0.1667, 0.1241], ["N", 0.8333, 0.5, 0.1241], ["N", 0.0, 0.8333, 0.1241], ["N", 1.0, 0.3333, 0.1241], ["Ga", 0.1667, 0.6667, 0.1658], ["Ga", 0.3333, 1.0, 0.1658], ["Ga", 0.1667, 0.1667, 0.1658], ["Ga", 0.3333, 0.5, 0.1658], ["Ga", 0.5, 0.8333, 0.1658], ["Ga", 0.5, 0.3333, 0.1658], ["Ga", 0.6667, 0.6667, 0.1658], ["Ga", 0.8333, 1.0, 0.1658], ["Ga", 0.6667, 0.1667, 0.1658], ["Ga", 0.8333, 0.5, 0.1658], ["Ga", 0.0, 0.8333, 0.1658], ["Ga", 1.0, 0.3333, 0.1658], ["N", 0.0, 0.5, 0.1794], ["N", 0.1667, 0.8333, 0.1794], ["N", 0.0, 0.0, 0.1794], ["N", 0.1667, 0.3333, 0.1794], ["N", 0.3333, 0.6667, 0.1794], ["N", 0.3333, 0.1667, 0.1794], ["N", 0.5, 0.5, 0.1794], ["N", 0.6667, 0.8333, 0.1794], ["N", 0.5, 0.0, 0.1794], ["N", 0.6667, 0.3333, 0.1794], ["N", 0.8333, 0.6667, 0.1794], ["N", 0.8333, 0.1667, 0.1794], ["Ga", 0.0, 0.5, 0.221], ["Ga", 0.1667, 0.8333, 0.221], ["Ga", 0.0, 0.0, 0.221], ["Ga", 0.1667, 0.3333, 0.221], ["Ga", 0.3333, 0.6667, 0.221], ["Ga", 0.3333, 0.1667, 0.221], ["Ga", 0.5, 0.5, 0.221], ["Ga", 0.6667, 0.8333, 0.221], ["Ga", 0.5, 0.0, 0.221], ["Ga", 0.6667, 0.3333, 0.221], ["Ga", 0.8333, 0.6667, 0.221], ["Ga", 0.8333, 0.1667, 0.221], ["N", 0.1667, 0.6667, 0.2346], ["N", 0.3333, 1.0, 0.2346], ["N", 0.1667, 0.1667, 0.2346], ["N", 0.3333, 0.5, 0.2346], ["N", 0.5, 0.8333, 0.2346], ["N", 0.5, 0.3333, 0.2346], ["N", 0.6667, 0.6667, 0.2346], ["N", 0.8333, 1.0, 0.2346], ["N", 0.6667, 0.1667, 0.2346], ["N", 0.8333, 0.5, 0.2346], ["N", 0.0, 0.8333, 0.2346], ["N", 1.0, 0.3333, 0.2346], ["H", 0.3333, 1.0, 0.2564], ["H", 0.1667, 0.1667, 0.2564], ["H", 0.3333, 0.5, 0.2564], ["H", 0.5, 0.8333, 0.2564], ["H", 0.6667, 0.6667, 0.2564], ["H", 0.6667, 0.1667, 0.2564], ["H", 0.8333, 0.5, 0.2564], ["H", 0.0, 0.8333, 0.2564], ["H", 1.0, 0.3333, 0.2564], ["O", 0.2863, 0.5132, 0.6813], ["O", 0.4721, 0.1614, 0.7311], ["O", 0.4779, 0.7933, 0.7884], ["O", 0.8895, 0.8821, 0.7148], ["O", 0.4174, 0.0903, 0.9151], ["Ge", 0.7779, 0.4862, 0.7205], ["O", 0.6106, 0.4532, 0.7372], ["O", 0.658, 0.8518, 0.6379], ["O", 0.1502, 0.2852, 0.7862], ["O", 0.0402, 0.2881, 0.9093], ["O", 0.888, 0.5847, 0.9108], ["Ge", 0.085, 0.3935, 0.7955], ["O", 0.0516, 0.67, 0.6899], ["O", 0.1741, 0.0961, 0.8213], ["Ge", 0.6615, 0.1493, 0.843], ["O", 0.9215, 0.3291, 0.7787], ["Sc", 0.4763, 0.674, 0.6651], ["Ge", 0.944, 0.4616, 0.8428], ["Ge", 0.9567, 0.3059, 0.94], ["O", 0.4795, 0.0559, 0.8556], ["Ge", 0.4985, 0.1679, 0.6564], ["O", 0.3539, 0.0459, 0.6795], ["O", 0.2191, 0.286, 0.865], ["O", 0.9659, 0.0163, 0.8667], ["O", 0.6066, 0.4598, 0.9059], ["O", 0.1318, 0.3288, 0.6329], ["O", 0.319, 0.3196, 0.7269], ["O", 0.5183, 0.5165, 0.6369], ["Ge", 0.2401, 0.6735, 0.8696], ["Sc", 0.4639, 0.986, 0.7071], ["O", 0.2183, 0.0311, 0.8773], ["O", 0.6477, 0.6536, 0.6785], ["Sc", 0.1698, 0.3369, 0.7072], ["Ge", 0.778, 0.7035, 0.8275], ["O", 0.6042, 0.0841, 0.8088], ["O", 0.8345, 0.6528, 0.9613], ["Ge", 0.8302, 0.4682, 0.9396], ["O", 0.0973, 0.7436, 0.7737], ["O", 0.769, 0.4947, 0.6837], ["Ge", 0.6623, 0.0204, 0.6584], ["O", 0.7656, 0.6049, 0.8576], ["O", 0.7889, 0.7691, 0.9096], ["O", 0.7133, 0.8143, 0.8367], ["Ge", 0.058, 0.7451, 0.8097], ["Sc", 0.4887, 0.3343, 0.935], ["O", 0.4609, 0.4603, 0.9643], ["O", 0.5983, 0.0198, 0.7434], ["O", 0.33, 0.3953, 0.9192], ["O", 0.5043, 0.0065, 0.9624], ["O", 0.888, 0.6498, 0.7343], ["Ge", 0.2033, 0.3776, 0.8934], ["Ge", 0.2363, 0.8694, 0.7539], ["Ge", 0.3881, 0.6146, 0.7741], ["Ge", 0.5777, 0.4689, 0.7784], ["O", 0.5553, 0.3112, 0.7876], ["Ge", 0.5773, 0.8626, 0.7557], ["O", 0.4793, 0.6882, 0.7415], ["O", 0.8254, 0.3229, 0.9217], ["O", 0.6288, 0.3371, 0.6376], ["Ge", 0.4567, 0.3002, 0.7187], ["O", 0.0321, 0.0138, 0.7659], ["O", 0.8425, 0.6472, 0.6375], ["Ge", 0.0028, 0.7861, 0.7112], ["O", 0.0992, 0.4348, 0.7315], ["O", 0.0444, 0.3856, 0.8316], ["Ge", 0.0103, 0.6877, 0.6546], ["O", 0.2064, 0.8354, 0.8296], ["O", 0.4316, 0.4881, 0.783], ["O", 0.5262, 0.0337, 0.6341], ["Ge", 0.3262, 0.4869, 0.9504], ["Ge", 0.1563, 0.4786, 0.6543], ["Ge", 0.8242, 0.8013, 0.9466], ["O", 0.7352, 0.0601, 0.8595], ["O", 0.0536, 0.5834, 0.8679], ["Ge", 0.0634, 0.1106, 0.797], ["O", 0.3452, 0.1548, 0.6346], ["Sc", 0.5483, 0.1437, 0.7711], ["O", 0.1549, 0.365, 0.9627], ["O", 0.1509, 0.9192, 0.7278], ["O", 0.3519, 0.6482, 0.9596], ["Ge", 0.9324, 0.3181, 0.7416], ["O", 0.7108, 0.6126, 0.7954], ["O", 0.9732, 0.4722, 0.9608], ["O", 0.9896, 0.0216, 0.6365], ["O", 0.6666, 0.3717, 0.9595], ["O", 0.9741, 0.9506, 0.9586], ["O", 0.9423, 0.5636, 0.8145], ["O", 0.2866, 0.821, 0.8917], ["O", 0.9059, 0.0818, 0.8122], ["Sc", 0.1776, 0.0338, 0.6618], ["O", 0.8249, 0.1568, 0.635], ["Ge", 0.9789, 0.1711, 0.6576], ["O", 0.6779, 0.7986, 0.9612], ["Ge", 0.3601, 0.0094, 0.9495], ["O", 0.1139, 0.1619, 0.6797], ["O", 0.0348, 0.5394, 0.6382], ["Ge", 0.8981, 0.9916, 0.7426], ["O", 0.2035, 0.8651, 0.9594], ["O", 0.1446, 0.8352, 0.6355], ["O", 0.0179, 0.335, 0.6762], ["O", 0.7894, 0.3407, 0.7318], ["O", 0.995, 0.8431, 0.6747], ["Ge", 0.1431, 0.1064, 0.8576], ["Ge", 0.3518, 0.9955, 0.8833], ["O", 0.9327, 0.1601, 0.7312], ["Sc", 0.8138, 0.851, 0.6709], ["O", 0.4989, 0.3297, 0.6815], ["Ge", 0.8303, 0.9911, 0.8439], ["O", 0.7457, 0.896, 0.7624], ["O", 0.8771, 0.1652, 0.9625], ["O", 0.2673, 0.5554, 0.8902], ["O", 0.9512, 0.8174, 0.8175], ["O", 0.3123, 0.629, 0.6353], ["O", 0.332, 0.8264, 0.7314], ["O", 0.819, 0.0356, 0.6776], ["O", 0.3608, 0.7269, 0.8424], ["O", 0.2199, 0.5617, 0.7857], ["Ge", 0.7577, 0.6092, 0.8951], ["O", 0.3608, 0.1642, 0.9623], ["Ge", 0.633, 0.4916, 0.6614], ["Sc", 0.3999, 0.8893, 0.8185], ["O", 0.5328, 0.8718, 0.6811], ["O", 0.6262, 0.1441, 0.6787], ["O", 0.3577, 0.981, 0.7799], ["O", 0.768, 0.3293, 0.849]]}, "definitions": "The barrier for holes is the channel's valence edge less the insulator's, and that for electrons is the insulator's conduction edge less the channel's. By our own rule, the glass's valence edge passes over one filled level for every 20 anions, which in oxides usually puts it 0.2 to 0.7 eV under the highest, and with nitrogen can put it further. Its conduction edge passes over up to as many empty levels that are spread over fewer than ten atoms.", "run_times": ["r²SCAN and HSE06 on the channel's crystal (4 atoms): 11 s on 16 vCPUs (Intel Xeon).", "melt, quench and vibrations of the glass with PET-MAD, 6 runs (116 atoms): 2,376 to 3,223 s each on 4 vCPUs (AMD EPYC).", "r²SCAN relaxation of the glass in the DFT code, 6 runs (116 atoms): 226 to 711 s each on 16 vCPUs (AMD EPYC, Intel Xeon).", "levels of the glass in the DFT code, once with HSE06 and twice with dielectric-dependent PBE0, 6 runs (116 atoms): 438 to 780 s each on 16 vCPUs (AMD EPYC).", "melt and quench of the insulator on the channel with PET-MAD, 10 runs (293 atoms): 1,274 to 1,779 s each on 16 vCPUs (AMD EPYC).", "r²SCAN relaxation of the stack in the DFT code, 10 runs (383 atoms): 318 to 1,146 s each on 16 vCPUs (AMD EPYC)."]}